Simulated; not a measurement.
{"formula": "MgPd4Cu3", "space_group": "P4/mmm", "property": "surface energy and work function", "of": {"face": "(1 0 1)", "terminations": ["half a plane of Pd, with MgCu at 0.85 Å, 2 Pd at 1.72 Å and 2 Cu at 2.59 Å beneath it as cut", "half a plane of Pd, with 2 Cu at 0.85 Å, 2 Pd at 1.72 Å and MgCu at 2.59 Å beneath it as cut"]}, "method": {"name": "r²SCAN on a slab", "program": "dft", "known_error": "In our r²SCAN tests, work functions were 0.2 eV too low on average and up to 0.7 (37 faces of 16 crystals), and five elements' mean surface energies within 21% of measurement; compounds' are untested."}, "notes": ["The surface stress is rough: in our test on one face of a metal, it went from 0.8 to 1.9 N/m with the mesh and the thickness.", "The cut leaves half of one plane on each side, and a face that ends in a whole plane can have very different values.", "The cut breaks 25.4 Pd–Cu (2.59 to 2.63 Å), 19.1 Pd–Pd (3.01 to 3.09 Å), 12.7 Mg–Pd (2.63 Å), 9.5 Cu–Cu (3.01 to 3.02 Å) and 9.5 Mg–Cu (3.01 to 3.02 Å) bonds per nm², for the two new faces together.", "The slab's two sides differ, so its energy and stress are their means, and any pair of numbers is in the order of the terminations.", "The slab is bare and stoichiometric. A learned potential (PET-OMat) chose its cut and starting positions, from which r²SCAN relaxed it, with its middle held. A reconstruction may have been missed, and no other thickness was tried."], "values": {"mean_surface_energy_J_per_m2": 1.83, "work_function_eV": [4.2, 4.67], "mean_tensile_surface_stress_averaged_over_directions_N_per_m": 1.3, "outer_atoms_move_out_from_slab_middle_A": [{"Pd": -0.18}, {"Pd": -0.17}]}, "structure": {"cell": {"a": 4.26, "c": 6.037}, "sites": [["Mg", "1a", 0, 0, 0], ["Pd", "4i", 0, 0.5, 0.256], ["Cu", "1b", 0, 0, 0.5], ["Cu", "1c", 0.5, 0.5, 0], ["Cu", "1d", 0.5, 0.5, 0.5]], "relaxed_in": "r²SCAN", "starting_structure": "a calculated one from the Alexandria database", "slab": {"atoms": 24, "thickness_A": 10.4, "surface_cell": {"a": 4.26, "b": 7.39, "gamma": 90.0}}}, "ground_state": {"method": "r²SCAN", "program": "dft", "energy_above_hull_meV_per_atom": 2, "magnetic_order": "none"}, "notes_on_the_results": {"notes": ["Another cut of this face gives 1.83 J/m², as the mean of its two sides.", "Another cut of this face gives 1.8 J/m²."]}, "run_times": {"this_property": ["The learned potential PET-OMat, first guess at the structure, which DFT may not use (8 atoms): 7 s on 4 vCPUs (AMD EPYC).", "The learned potential PET-OMat, screening and relaxations of candidate slabs, 3 runs (at most 112 atoms): from 58 s (1 face) to 3.2 min (13 faces) on 16 vCPUs (AMD EPYC), summing to 5.2 min.", "r²SCAN relaxation in a fixed cell, 6 runs (cell with vacuum): from 15 s (24 atoms, 81 k-points, 4 steps) to 55 s (48 atoms, 25 k-points, 4 steps) on 16 vCPUs (AMD EPYC), summing to 2.4 min.", "r²SCAN single point, 7 runs: from 18 s (24 atoms, 169 k-points, cell with vacuum) to 69 s (48 atoms, 56 k-points, cell with vacuum) on 16 vCPUs, summing to 4.2 min.", "r²SCAN single point, 3 runs (8 atoms): from 12 s (1,859 k-points) to 34 s (1,976 k-points) on 4 vCPUs (AMD EPYC), summing to 67 s.", "Together these used 3.2 vCPU-hours.", "These runs were for 6 cuts of its faces together."]}}